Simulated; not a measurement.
{"material": "amorphous SiO₂/largely crystalline HfO₂ with an oxide layer of 50% Lu and 50% Pm", "family": "dipole layers between amorphous silica and largely crystalline hafnia", "design": {"dopant": "Lu", "codopant": "Pm", "share": 50}, "added_cations_1e14_per_cm2": {"Lu": 3.63, "Pm": 3.63}, "method": "Learned potentials made this structure. NEP89 quenched the two films, and PET-MAD relaxed them, and then, with every mass set to 25 u, melted the middle of the stack at 5000 K, held it at 3200 K for 4.5 ps, cooled it to 1400 K in 9 ps and then to 100 K, and relaxed it. r²SCAN in our DFT code at 500 eV (PAW, Γ point, dipole correction) then relaxed it for up to 12 steps, towards 0.12 eV/Å. Atoms tagged 0 stayed where the potentials put them, and those tagged 2 moved as one body. The undoped stacks' and crystalline oxides' values were calculated beforehand in our DFT code, with the same PAW files. A threshold shift is the vacuum step of a blank, which is the same stack with a layer of HfO₂, less this stack's. The learned potential is poor for open 4f shells, so it melted La in place of Pm, and only the DFT relaxation tells the two apart. There Pm is trivalent, with its 4f electrons held in the core, so their levels are left out of the gap.", "check_against_measurements": "This method missed its check: for six elements, differences between mean shifts were 0.32 V off, where 0.25 was allowed and predicting no change gives 0.44. That supports a large change's direction, and not its size. The other quantities are unchecked. No measured shift was compared for Lu. No measured shift was compared for Pm.", "limits": "There is no silicon channel, gate metal or fixed charge, and the layer was put at the interface by hand. The potentials have no explicit long-range electrostatics. PET-MAD's energies favour large dipoles more than r²SCAN's do, so it probably exaggerates differences between layers. The slab's free faces can set its gap. The melt's height is fixed by an assumed volume for each oxide, which the added thickness mostly repeats.", "note": "This is one small glass. Its step scatters from glass to glass by 0.6 to 1.2 V, depending on the layer, so only the mean of many is a prediction. A state's shares are as our DFT code divides it among the atoms, and another division would give other shares.", "caution": "Some of these results are doubtful; see the notes after them.", "zero_of_the_shifts": "The blank only adds HfO₂ to HfO₂, which should shift nothing, yet its vacuum step lies 0.26 ± 0.05 V from that of the stack with no layer, for an unknown cause. So the zero of these shifts is unsure by about that much, and those from the blank were mostly more negative than the measured ones.", "threshold_shift_of_all_cells_V": {"mean": -0.48, "standard_error": 0.073, "cells": 127, "mean_from_the_stack_with_no_layer": -0.215}, "r2SCAN": {"vacuum_step_hafnia_less_silica_eV": -0.845, "slab_gap_eV": 3.56, "highest_filled_state_shares": {"Si": 0.0, "O": 0.94, "Hf": 0.05, "Pm": 0.0, "Lu": 0.01}, "lowest_empty_state_shares": {"Si": 0.0, "O": 0.43, "Hf": 0.56, "Pm": 0.0, "Lu": 0.0}, "threshold_shift_V": -0.316, "largest_force_left_eV_per_angstrom": 0.641, "dopants": {"Lu": {"effective_coordination_number": 5.24, "oxygen_bond_angstrom": 2.217, "share_of_its_oxygens_on_Si": 0.3, "share_of_its_oxygens_on_Hf": 0.8}, "Pm": {"effective_coordination_number": 6.03, "oxygen_bond_angstrom": 2.41, "share_of_its_oxygens_on_Si": 0.39, "share_of_its_oxygens_on_Hf": 0.83}}, "Si_O_Si_bridges": 41, "oxygens_on_one_Si": 14, "O_O_bonds": 0}, "structure_from_the_learned_potentials": {"cell_angstrom": [10.5, 10.5, 30.0], "elements": "Si Si O O Si O Si O Si Si O O O O O O Si O O Si O O Si O O O O O Si O O O O Si O O Si Si O O Si O Si Si O O Si Si O O O O O O Si O O O O O O O Si O O Si O Si Si O O Si O O O O O O Hf O Hf O O O Hf O O O O O O O Hf O O Hf O O O Hf O Hf Hf Hf Hf O Hf O Hf Hf O Hf O O O O O Hf O O Hf Hf O O Hf Hf O O O O O O O O O Hf Hf O O O Hf O Hf Hf O O O O O Pm Pm O O O Lu Lu O O O O Lu Lu Pm Pm", "tags": "01010000111000011101111001001111111001100001110001010110001110011110111022211112211121111122122211112122122121122121211221212111121112221121111211111111111111111111", "positions_angstrom": [[4.026, 0.804, 6.352], [7.378, 6.801, 11.691], [7.85, 9.579, 5.506], [7.889, 6.355, 10.208], [6.425, 9.243, 6.264], [7.815, 1.216, 8.72], [9.622, 6.257, 6.181], [5.628, 2.714, 8.999], [4.398, 8.033, 12.057], [2.672, 2.624, 10.835], [1.315, 5.569, 11.884], [0.784, 2.546, 5.661], [5.471, 4.987, 5.712], [0.204, 5.222, 5.481], [9.85, 6.064, 7.8], [5.863, 7.41, 11.679], [7.207, 2.539, 9.398], [1.732, 9.953, 9.732], [6.724, 6.075, 7.773], [7.131, 5.395, 9.152], [10.393, 4.468, 9.983], [3.581, 3.898, 10.446], [0.355, 4.279, 11.553], [9.876, 7.841, 5.834], [8.093, 5.905, 5.672], [4.335, 9.628, 11.766], [2.8, 4.302, 5.6], [1.184, 4.244, 7.674], [3.376, 2.852, 17.149], [7.432, 2.444, 10.989], [1.582, 6.291, 9.322], [2.213, 2.0, 9.431], [7.892, 2.376, 14.387], [4.703, 4.021, 9.29], [5.718, 5.109, 9.923], [3.598, 0.368, 7.886], [8.024, 10.09, 8.63], [1.804, 6.738, 10.872], [4.092, 7.778, 13.604], [4.524, 2.376, 6.196], [1.084, 0.961, 5.964], [5.212, 10.276, 5.88], [9.383, 9.387, 6.076], [8.484, 9.523, 11.605], [8.056, 0.191, 15.8], [3.575, 1.565, 11.64], [1.238, 4.073, 6.062], [2.177, 0.593, 8.674], [4.113, 4.438, 7.853], [5.72, 3.346, 13.257], [6.049, 7.687, 5.865], [3.336, 7.189, 11.141], [2.629, 0.649, 5.484], [7.862, 9.498, 10.119], [8.979, 1.434, 15.232], [6.734, 9.429, 7.866], [9.28, 9.691, 7.681], [1.032, 0.646, 7.552], [7.861, 3.959, 8.882], [1.38, 3.014, 11.696], [0.815, 7.981, 11.157], [10.432, 10.447, 5.383], [4.257, 4.004, 6.296], [6.492, 5.036, 15.672], [7.374, 5.502, 12.688], [0.93, 9.572, 11.088], [9.952, 10.148, 11.328], [0.467, 5.274, 8.694], [3.297, 0.188, 12.433], [7.708, 10.246, 12.817], [1.779, 10.156, 12.323], [6.55, 6.152, 6.179], [5.608, 9.914, 23.805], [8.074, 8.495, 22.462], [3.059, 10.038, 23.918], [0.275, 6.916, 17.887], [9.324, 8.374, 19.287], [0.194, 1.64, 21.832], [2.451, 0.065, 18.445], [0.082, 10.066, 23.961], [9.91, 1.491, 23.608], [6.698, 4.803, 18.327], [0.331, 8.199, 21.832], [10.12, 1.962, 18.957], [9.677, 4.829, 23.476], [5.689, 9.705, 14.978], [3.435, 10.334, 16.655], [7.463, 6.364, 20.339], [6.625, 1.68, 18.104], [4.157, 10.371, 19.732], [3.17, 6.695, 23.846], [8.098, 4.643, 22.292], [8.712, 6.5, 18.635], [0.674, 3.154, 23.755], [8.543, 6.521, 23.936], [6.83, 10.099, 22.235], [3.598, 1.852, 18.413], [1.321, 10.061, 20.251], [5.535, 5.164, 21.832], [7.566, 9.124, 14.516], [5.638, 1.439, 22.0], [0.834, 8.139, 19.571], [4.313, 8.378, 23.357], [2.003, 3.15, 22.229], [9.892, 3.199, 20.383], [2.826, 8.404, 21.942], [1.715, 10.101, 22.312], [5.146, 8.293, 17.534], [4.365, 1.191, 23.609], [4.111, 8.634, 15.701], [0.716, 10.152, 17.352], [9.735, 8.17, 23.513], [0.483, 6.581, 23.817], [2.578, 8.523, 18.605], [2.904, 4.943, 22.002], [6.917, 10.48, 20.226], [5.891, 1.882, 24.617], [5.445, 1.389, 19.702], [4.829, 3.439, 20.04], [8.761, 3.101, 24.317], [7.039, 6.47, 22.419], [0.53, 7.638, 16.023], [8.149, 1.011, 22.887], [9.178, 2.332, 16.569], [4.433, 5.078, 23.511], [7.635, 3.435, 12.647], [1.878, 6.449, 20.187], [4.598, 6.146, 19.129], [0.298, 4.779, 21.868], [3.59, 3.155, 23.68], [4.195, 6.54, 15.91], [5.491, 8.36, 21.652], [7.809, 2.869, 20.485], [5.662, 6.907, 23.793], [2.843, 1.286, 22.088], [1.797, 6.605, 22.248], [6.623, 4.427, 20.237], [9.694, 4.81, 19.297], [6.122, 4.434, 24.297], [1.712, 3.405, 20.214], [5.64, 6.333, 17.29], [2.874, 4.307, 17.778], [3.184, 4.765, 19.712], [6.951, 2.948, 23.378], [8.825, 4.94, 16.917], [4.733, 3.033, 16.281], [8.44, 7.956, 12.162], [10.304, 0.988, 14.508], [9.599, 4.024, 12.49], [5.418, 1.499, 14.71], [0.35, 4.07, 17.126], [0.237, 5.858, 15.337], [2.054, 8.621, 15.255], [6.776, 7.346, 14.445], [7.243, 3.402, 16.882], [8.382, 6.142, 15.244], [2.079, 2.328, 16.308], [9.297, 8.197, 15.23], [3.433, 0.493, 13.998], [7.53, 7.159, 17.174], [4.51, 8.301, 19.606], [1.62, 0.344, 15.387], [8.718, 0.259, 18.401], [5.063, 5.561, 13.972]]}, "structure_after_r2SCAN": {"cell_angstrom": [10.5, 10.5, 30.0], "elements": "Si Si O O Si O Si O Si Si O O O O O O Si O O Si O O Si O O O O O Si O O O O Si O O Si Si O O Si O Si Si O O Si Si O O O O O O Si O O O O O O O Si O O Si O Si Si O O Si O O O O O O Hf O Hf O O O Hf O O O O O O O Hf O O Hf O O O Hf O Hf Hf Hf Hf O Hf O Hf Hf O Hf O O O O O Hf O O Hf Hf O O Hf Hf O O O O O O O O O Hf Hf O O O Hf O Hf Hf O O O O O Pm Pm O O O Lu Lu O O O O Lu Lu Pm Pm", "tags": "01010000111000011101111001001111111001100001110001010110001110011110111022211112211121111122122211112122122121122121211221212111121112221121111211111111111111111111", "positions_angstrom": [[4.026, 0.804, 6.352], [7.604, 6.798, 11.52], [7.85, 9.579, 5.506], [8.046, 6.277, 10.054], [6.425, 9.243, 6.264], [7.815, 1.216, 8.72], [9.622, 6.257, 6.181], [5.628, 2.714, 8.999], [4.665, 8.03, 11.923], [2.694, 2.637, 10.769], [1.523, 5.57, 11.847], [0.784, 2.546, 5.661], [5.471, 4.987, 5.712], [0.204, 5.222, 5.481], [9.85, 6.064, 7.8], [6.136, 7.472, 11.495], [7.214, 2.536, 9.381], [1.917, 9.911, 9.723], [6.724, 6.075, 7.773], [7.177, 5.341, 9.096], [10.446, 4.494, 10.04], [3.551, 3.947, 10.377], [0.495, 4.336, 11.596], [9.876, 7.841, 5.834], [8.093, 5.905, 5.672], [4.554, 9.617, 11.583], [2.8, 4.302, 5.6], [1.184, 4.244, 7.674], [3.97, 3.353, 16.935], [7.52, 2.512, 10.969], [1.6, 6.317, 9.304], [2.13, 2.018, 9.4], [8.194, 2.284, 14.351], [4.727, 4.037, 9.281], [5.784, 5.085, 9.913], [3.598, 0.368, 7.886], [8.024, 10.09, 8.63], [2.023, 6.73, 10.832], [4.49, 7.817, 13.499], [4.524, 2.376, 6.196], [1.084, 0.961, 5.964], [5.212, 10.276, 5.88], [9.383, 9.387, 6.076], [8.78, 9.436, 11.572], [8.938, 0.249, 15.918], [3.736, 1.592, 11.402], [1.238, 4.073, 6.062], [2.177, 0.593, 8.674], [4.113, 4.438, 7.853], [5.972, 3.407, 13.345], [6.049, 7.687, 5.865], [3.588, 7.129, 11.053], [2.629, 0.649, 5.484], [7.995, 9.56, 10.151], [9.52, 1.569, 15.104], [6.734, 9.429, 7.866], [9.28, 9.691, 7.681], [1.032, 0.646, 7.552], [7.881, 3.909, 8.777], [1.442, 3.01, 11.706], [1.155, 8.002, 11.301], [10.432, 10.447, 5.383], [4.257, 4.004, 6.296], [7.207, 5.31, 15.414], [7.533, 5.503, 12.531], [1.21, 9.586, 11.14], [10.211, 10.115, 11.253], [0.467, 5.274, 8.694], [3.636, 0.253, 12.284], [8.208, 10.077, 12.928], [2.09, 10.244, 12.325], [6.55, 6.152, 6.179], [6.441, 10.398, 23.544], [8.907, 8.978, 22.202], [3.891, 10.521, 23.658], [0.986, 7.37, 17.517], [10.102, 8.856, 18.95], [1.003, 2.129, 21.569], [3.229, 0.563, 18.24], [0.914, 10.549, 23.701], [10.743, 1.975, 23.348], [7.671, 5.356, 18.034], [1.145, 8.656, 21.562], [10.834, 2.549, 18.682], [10.51, 5.312, 23.215], [6.268, 9.917, 14.946], [4.162, 10.832, 16.388], [8.297, 6.852, 20.065], [7.334, 2.059, 17.795], [5.018, 10.8, 19.431], [4.002, 7.179, 23.585], [8.931, 5.126, 22.031], [9.464, 6.959, 18.232], [1.506, 3.638, 23.494], [9.376, 7.004, 23.676], [7.662, 10.583, 21.975], [4.233, 2.367, 18.202], [2.158, 10.493, 20.014], [6.352, 5.653, 21.577], [8.134, 9.168, 14.738], [6.47, 1.922, 21.739], [1.586, 8.611, 19.238], [5.146, 8.861, 23.096], [2.836, 3.634, 21.969], [10.649, 3.75, 20.126], [3.659, 8.888, 21.682], [2.547, 10.584, 22.051], [5.82, 8.668, 17.359], [5.198, 1.675, 23.349], [4.646, 8.924, 15.621], [1.44, 10.822, 17.29], [10.568, 8.654, 23.253], [1.316, 7.064, 23.557], [3.321, 8.993, 18.258], [3.736, 5.426, 21.741], [7.817, 11.018, 19.979], [6.723, 2.365, 24.356], [6.271, 1.833, 19.464], [5.613, 3.902, 19.733], [9.593, 3.584, 24.057], [7.872, 6.953, 22.158], [1.229, 7.606, 15.561], [8.982, 1.494, 22.627], [9.82, 2.662, 16.28], [5.265, 5.562, 23.25], [7.805, 3.43, 12.645], [2.75, 6.966, 19.894], [5.479, 6.498, 18.902], [1.115, 5.296, 21.595], [4.422, 3.639, 23.419], [4.855, 6.844, 15.861], [6.303, 8.856, 21.386], [8.551, 3.416, 20.187], [6.494, 7.391, 23.532], [3.676, 1.77, 21.827], [2.629, 7.088, 21.987], [7.358, 4.967, 19.934], [10.498, 5.285, 18.925], [6.954, 4.917, 24.036], [2.49, 3.877, 19.987], [6.465, 6.78, 17.04], [3.386, 4.776, 17.544], [3.918, 5.214, 19.426], [7.783, 3.432, 23.117], [9.603, 5.426, 16.414], [5.353, 3.561, 16.136], [8.814, 7.815, 11.886], [10.828, 1.223, 14.296], [9.786, 4.248, 12.662], [5.717, 1.635, 14.908], [0.977, 4.286, 16.87], [1.311, 5.806, 14.995], [2.614, 8.984, 15.205], [7.323, 7.482, 14.244], [7.972, 3.782, 16.644], [9.088, 6.12, 14.463], [2.754, 2.755, 16.017], [10.002, 8.095, 14.73], [3.966, 0.65, 13.798], [8.244, 7.763, 16.849], [5.166, 8.671, 19.407], [2.153, 0.69, 15.252], [9.53, 0.708, 18.192], [5.531, 5.708, 14.004]]}, "notes_on_the_results": {"known_limit": "Where our DFT code holds a lanthanide's 4f shell in the core, it uses pslibrary's PAW files with an added f projector. That projector was set by agreement with VASP, so a repeat in VASP isn't wholly independent. "}, "run_times": ["melt and quench of 2 cells with the learned potential PET-MAD, 64 runs (164 atoms): 2,799 to 5,466 s each on 4 vCPUs (AMD EPYC, Intel Xeon).", "r²SCAN relaxation in our DFT code, 128 runs (164 atoms): 192 to 1,588 s each on 16 vCPUs (AMD EPYC, Intel Xeon).", "HSE06 single point in our DFT code, 4 runs (164 atoms): 889 to 1,066 s each on 16 vCPUs (Intel Xeon)."]}